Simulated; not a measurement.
{"formula": "Cd(N2H5)2(SO4)2", "space_group": "P-1", "property": "Seebeck coefficient against doping and temperature", "of": {"carriers": "holes"}, "method": {"name": "Boltzmann equation at a constant relaxation time, on r²SCAN's bands with spin–orbit coupling and without rVV10", "program": "The DFT code and BoltzTraP2 26.3.1", "known_error": "In our only tests with gaps over 1 eV in r²SCAN, on three oxides and TiCoSb, whose gaps reach 2.2 eV, it fell short of all 14 measured coefficients, typically by a third."}, "notes": ["BoltzTraP2 interpolated the bands from 283 k-points that symmetry leaves distinct, and misses further points near the edges by about 1 meV.", "Each mass is that of one parabolic band with as many holes and the same conductivity or Seebeck coefficient.", "The values without an axis are for grains of all orientations side by side. In so low a symmetry the axes are the conductivity's principal ones, which are found anew at each doping and temperature.", "While one sign of carrier conducts, the coefficient depends on how the relaxation time changes with energy, and not on its length. The second set of values has scattering in proportion to the density of states, which in doped crystals missed measurements by more, nearly always falling short, and sometimes had the wrong sign.", "Doping only moves the Fermi level in the static crystal's bands, which is crude at 10²¹ per cm³. Phonon drag and polarons are left out, and whether the crystal can be so doped or so heated isn't calculated.", "The remaining notes are on the crystal's structure and ground state.", "The gap in r²SCAN+rVV10 is typically 20 to 30% too narrow, by our tests."], "caution": "Some of these results are doubtful; see the notes after them.", "values": {"net_doping_per_cm3": [1e+18, 1e+19, 1e+20, 1e+21], "seebeck_coefficient_microvolt_per_K": {"300 K": [676, 478, 283, 117], "600 K": [758, 560, 362, 170], "900 K": [797, 599, 400, 204]}, "seebeck_coefficient_with_scattering_by_density_of_states_microvolt_per_K": {"300 K": [612, 414, 220, 55], "600 K": [702, 503, 306, 121], "900 K": [751, 553, 355, 161]}, "seebeck_coefficient_by_axis_microvolt_per_K": {"best conducting": {"300 K": [676, 478, 283, 119], "600 K": [755, 557, 359, 166], "900 K": [788, 589, 391, 192]}, "second": {"300 K": [663, 465, 270, 112], "600 K": [755, 557, 360, 172], "900 K": [805, 606, 409, 216]}, "third": {"300 K": [703, 505, 308, 117], "600 K": [780, 581, 383, 190], "900 K": [832, 634, 436, 241]}}, "conductivity_over_relaxation_time_1e18_per_ohm_m_s": {"300 K": [0.0091, 0.091, 0.89, 7.6], "600 K": [0.0065, 0.065, 0.65, 5.7], "900 K": [0.0048, 0.047, 0.47, 4.3]}, "conductivity_over_relaxation_time_by_axis_1e18_per_ohm_m_s": {"best conducting": {"300 K": [0.019, 0.19, 1.8, 16], "600 K": [0.013, 0.13, 1.3, 12], "900 K": [0.0094, 0.094, 0.93, 8.3]}, "second": {"300 K": [0.006, 0.059, 0.58, 4.6], "600 K": [0.004, 0.04, 0.39, 3.4], "900 K": [0.0029, 0.029, 0.29, 2.6]}, "third": {"300 K": [0.0027, 0.027, 0.28, 2.6], "600 K": [0.0023, 0.023, 0.23, 2.1], "900 K": [0.0019, 0.019, 0.19, 1.8]}}, "fermi_level_below_the_valence_band_top_eV": {"300 K": [-0.14, -0.08, -0.02, 0.07], "600 K": [-0.35, -0.23, -0.11, 0.03], "900 K": [-0.57, -0.4, -0.22, -0.02]}, "conductivity_mass_in_electron_masses": {"300 K": [3.1, 3.1, 3.2, 3.7], "600 K": [4.3, 4.3, 4.4, 4.9], "900 K": [5.9, 5.9, 6.0, 6.6]}, "seebeck_mass_in_electron_masses": {"300 K": [4.1, 4.1, 4.1, 4.4], "600 K": [3.9, 3.9, 3.9, 3.7], "900 K": [3.5, 3.5, 3.5, 3.3]}, "highest_power_factor_over_relaxation_time_1e10_W_per_m_K2_s": {"300 K": 11, "600 K": 17, "900 K": 18}, "doping_at_that_power_factor_per_cm3": {"300 K": 6e+20, "600 K": 9e+20, "900 K": 1e+21}, "seebeck_coefficient_at_that_power_factor_microvolt_per_K": {"300 K": 146, "600 K": 182, "900 K": 204}, "gap_of_these_bands_eV": 5.19}, "structure": {"cell": {"a": 5.494, "b": 5.816, "c": 7.297, "alpha": 92.7, "beta": 103.32, "gamma": 99.73}, "sites": [["Cd", "1a", 0, 0, 0], ["N", "2i", 0.0792, 0.8178, 0.275], ["N", "2i", 0.2775, 0.6817, 0.2857], ["H", "2i", 0.08, 0.2954, 0.7113], ["H", "2i", 0.1368, 0.9282, 0.3962], ["H", "2i", 0.2332, 0.5628, 0.1694], ["H", "2i", 0.3029, 0.5975, 0.4096], ["H", "2i", 0.4439, 0.7973, 0.286], ["S", "2i", 0.3535, 0.731, 0.7774], ["O", "2i", 0.1523, 0.6935, 0.8852], ["O", "2i", 0.3091, 0.5236, 0.6391], ["O", "2i", 0.3346, 0.944, 0.6754], ["O", "2i", 0.3935, 0.2482, 0.0908]], "relaxed_in": "r²SCAN+rVV10", "starting_structure": "a measured one from the Crystallography Open Database"}, "ground_state": {"method": "r²SCAN+rVV10", "program": "dft", "energy_above_hull_meV_per_atom": 98, "magnetic_order": "none"}, "notes_on_the_results": {"notes": ["The bands have a gap of 5.19 eV, against a gap of 5.19 eV without spin–orbit coupling.", "Within 0.3 eV of their top, the valence bands have maxima at the zone-boundary point k = (0, 0.5, −0.5) (one valley), at a point near k = (0, 0.29, 0.23) (2 valleys, 0.23 eV lower) and at a point near k = (0.01, 0.32, 0.32) (2 valleys, 0.28 eV lower). Here k is in the reciprocal axes of the conventional cell. Valleys with a barrier of under 15 meV between them count as one.", "The highest power factor is sought among the dopings of 10¹⁷ to 10²¹ per cm³ that give the coefficient the carriers' own sign, and leave the Fermi level within 0.5 eV of the gap. At 900 K it is still rising at one of those limits.", "The remaining notes are on the crystal's structure and ground state.", "Learned potentials relaxed some other structures of this formula and put them higher, and DFT didn't calculate them, so one may still be lower."]}, "run_times": {"this_property": ["r²SCAN single point (25 atoms, 48 k-points): 13 s on 4 vCPUs (AMD EPYC).", "r²SCAN single point (25 atoms, 196 k-points): 12 s on 16 vCPUs (AMD EPYC).", "r²SCAN single point with band energies, 2 runs (25 atoms, 48 k-points): 7 s (bands at 14 k-points) and 13 s (bands at 185 k-points) on 16 vCPUs (AMD EPYC).", "r²SCAN+SOC single point with band energies, 3 runs (25 atoms, 48 k-points): from 9 s (bands at 20 k-points) to 36 s (bands at 204 k-points) on 16 vCPUs, summing to 81 s.", "BoltzTraP2, band interpolation and Boltzmann transport (25 atoms, 8 bands, 283 irreducible k-points): 8 s on 4 vCPUs (AMD EPYC).", "BoltzTraP2, band interpolation and search for valleys (25 atoms, 8 bands, 283 irreducible k-points): 5 s on 4 vCPUs (AMD EPYC).", "Together these used 32 vCPU-minutes."]}}